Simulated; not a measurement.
{"material": "amorphous SiO₂/largely crystalline HfO₂ with an oxide layer of 75% Ba and 25% Lu", "family": "dipole layers between amorphous silica and largely crystalline hafnia", "design": {"dopant": "Ba", "codopant": "Lu", "share": 25}, "added_cations_1e14_per_cm2": {"Ba": 5.44, "Lu": 1.81}, "method": "Learned potentials made this structure. NEP89 quenched the two films, and PET-MAD relaxed them, and then, with every mass set to 25 u, melted the middle of the stack at 5000 K, held it at 3200 K for 4.5 ps, cooled it to 1400 K in 9 ps and then to 100 K, and relaxed it. r²SCAN at 500 eV (PAW, Γ point, dipole correction) then relaxed it for up to 12 steps, towards 0.12 eV/Å. Atoms tagged 0 stayed where the potentials put them, and those tagged 2 moved as one body. The undoped stacks' and crystalline oxides' values were calculated beforehand in the DFT code, with the same PAW files. A threshold shift is the vacuum step of a blank, which is the same stack with a layer of HfO₂, less this stack's.", "check_against_measurements": "This method missed its check: for six elements, differences between mean shifts were 0.32 V off, where 0.25 was allowed and predicting no change gives 0.44. That supports a large change's direction, and not its size. The other quantities are unchecked. No measured shift was compared for Ba. No measured shift was compared for Lu.", "limits": "There is no silicon channel, gate metal or fixed charge, and the layer was put at the interface by hand. The potentials have no explicit long-range electrostatics. PET-MAD's energies favour large dipoles more than r²SCAN's do, so it probably exaggerates differences between layers. The slab's free faces can set its gap. The melt's height is fixed by an assumed volume for each oxide, which the added thickness mostly repeats.", "note": "This is one small glass. Its step scatters from glass to glass by 0.6 to 1.2 V, depending on the layer, so only the mean of many is a prediction. A state's shares are as the DFT code divides it among the atoms, and another division would give other shares.", "zero_of_the_shifts": "The blank only adds HfO₂ to HfO₂, which should shift nothing, yet its vacuum step lies 0.26 ± 0.05 V from that of the stack with no layer, for an unknown cause. So the zero of these shifts is unsure by about that much, and those from the blank were mostly more negative than the measured ones.", "threshold_shift_of_all_cells_V": {"mean": -1.091, "standard_error": 0.083, "cells": 128, "mean_from_the_stack_with_no_layer": -0.827}, "r2SCAN": {"vacuum_step_hafnia_less_silica_eV": -1.444, "slab_gap_eV": 3.839, "highest_filled_state_shares": {"O": 0.94, "Si": 0.03, "Hf": 0.0, "Ba": 0.02, "Lu": 0.0}, "lowest_empty_state_shares": {"O": 0.47, "Si": 0.01, "Hf": 0.08, "Ba": 0.41, "Lu": 0.03}, "threshold_shift_V": 0.896, "largest_force_left_eV_per_angstrom": 0.094, "dopants": {"Ba": {"effective_coordination_number": 4.31, "oxygen_bond_angstrom": 2.602, "share_of_its_oxygens_on_Si": 0.68, "share_of_its_oxygens_on_Hf": 0.32}, "Lu": {"effective_coordination_number": 6.18, "oxygen_bond_angstrom": 2.249, "share_of_its_oxygens_on_Si": 0.0, "share_of_its_oxygens_on_Hf": 1.0}}, "Si_O_Si_bridges": 44, "oxygens_on_one_Si": 8, "O_O_bonds": 0}, "structure_from_the_learned_potentials": {"cell_angstrom": [10.5, 10.5, 30.0], "elements": "O O Si Si O O O O O Si O O O Si Si Si O O Si O Si O O Si O Si O Si O O O O O O O Si Si O Si O Si Si Si O O O Si Si O Si O O O O Si O O Si O O O O O O Si O O O O O Si O Hf O O O O Hf Hf Hf O O O O O Hf O Hf O Hf O O O O Hf Hf O O Hf O O O Hf Hf Hf O O O O Hf O O Hf O O Hf Hf O O O O O O O O Hf O Hf O O O O Hf O O O Hf Hf O Hf O O Hf O O Ba O O O O Ba Lu O Ba Ba Ba O Ba O Lu O", "tags": "01011100010100111110101100111011011000000010000101000001101110110101001122121222111121212111222212121112122211222112112212211112111212212221121211111111111111111", "positions_angstrom": [[4.548, 9.423, 6.496], [9.932, 3.492, 9.492], [1.286, 8.733, 9.105], [0.776, 2.662, 9.899], [3.754, 0.852, 14.757], [3.392, 0.553, 10.482], [8.358, 1.677, 8.666], [8.595, 7.397, 7.96], [8.01, 4.345, 7.772], [4.51, 6.378, 10.547], [7.079, 8.586, 6.007], [0.961, 1.57, 11.148], [4.397, 6.359, 8.883], [4.321, 5.8, 7.387], [5.765, 8.602, 12.422], [3.476, 10.069, 13.826], [8.988, 8.869, 10.212], [9.103, 6.074, 13.101], [9.466, 5.381, 11.719], [0.946, 1.65, 8.648], [9.328, 7.436, 9.453], [2.76, 8.645, 8.418], [5.874, 1.183, 9.856], [8.217, 2.484, 11.978], [8.089, 6.135, 5.78], [7.242, 4.876, 6.427], [7.083, 9.407, 11.899], [4.358, 1.732, 9.96], [6.01, 7.762, 13.75], [6.336, 0.711, 5.524], [5.064, 7.793, 11.148], [2.988, 6.114, 11.063], [6.229, 2.314, 7.564], [5.417, 5.219, 11.228], [2.267, 4.205, 12.848], [0.662, 1.818, 7.038], [0.393, 9.435, 6.43], [3.767, 2.085, 8.498], [6.037, 2.273, 5.966], [2.039, 2.406, 6.462], [8.977, 3.139, 8.235], [6.831, 1.205, 8.564], [1.999, 0.291, 11.196], [0.237, 0.528, 6.132], [6.647, 10.227, 7.943], [4.456, 2.57, 5.825], [3.451, 2.866, 7.081], [8.606, 9.828, 11.527], [1.895, 8.942, 5.989], [1.986, 4.874, 11.44], [9.952, 2.892, 6.953], [6.951, 3.549, 5.455], [3.434, 4.455, 7.363], [9.718, 8.455, 5.837], [8.378, 7.651, 6.372], [4.319, 2.9, 11.056], [1.866, 3.807, 10.189], [3.227, 8.516, 6.844], [8.59, 1.015, 11.28], [0.566, 5.655, 11.53], [2.196, 10.459, 12.779], [3.613, 6.975, 6.516], [6.866, 3.103, 11.387], [9.305, 3.724, 11.844], [6.135, 9.835, 6.446], [8.849, 6.171, 10.382], [0.512, 7.299, 9.282], [9.66, 9.618, 12.708], [0.296, 9.447, 8.044], [5.799, 5.492, 6.82], [5.453, 3.732, 11.91], [1.371, 9.455, 10.543], [1.395, 0.135, 23.016], [5.23, 8.89, 22.536], [8.825, 9.092, 18.662], [0.027, 0.139, 24.488], [3.866, 7.091, 20.645], [9.232, 1.885, 24.116], [1.394, 7.135, 23.014], [9.232, 8.884, 24.118], [8.878, 1.644, 18.931], [6.637, 5.323, 18.954], [3.696, 5.283, 18.744], [0.999, 0.353, 17.061], [5.275, 7.138, 24.495], [10.146, 9.381, 17.019], [8.087, 0.135, 24.544], [4.841, 8.882, 20.371], [2.507, 1.885, 22.732], [10.355, 5.39, 20.459], [3.835, 3.676, 20.76], [6.365, 7.167, 20.792], [0.028, 7.138, 24.489], [8.087, 3.636, 24.543], [3.979, 8.884, 24.12], [6.644, 7.136, 23.021], [6.354, 3.568, 20.842], [10.48, 5.391, 22.531], [10.081, 2.096, 17.111], [7.755, 1.886, 22.732], [10.401, 7.964, 15.779], [9.111, 3.79, 20.288], [7.571, 3.477, 19.014], [1.394, 3.636, 23.015], [4.892, 1.892, 20.395], [8.086, 7.134, 24.545], [5.275, 0.137, 24.493], [7.756, 5.386, 22.732], [0.864, 2.314, 18.784], [7.458, 7.3, 18.909], [7.758, 8.885, 22.732], [5.276, 3.637, 24.495], [3.979, 5.385, 24.121], [3.84, 0.152, 20.542], [3.513, 2.063, 18.769], [3.98, 1.884, 24.122], [7.56, 0.129, 19.372], [9.049, 0.499, 16.296], [10.48, 8.89, 22.532], [5.229, 5.39, 22.537], [1.047, 0.173, 20.685], [0.027, 3.637, 24.487], [2.834, 3.636, 24.543], [6.332, 1.802, 18.848], [0.866, 8.763, 18.722], [10.254, 1.85, 20.452], [1.123, 3.609, 20.934], [6.644, 0.134, 23.021], [6.327, 0.167, 20.922], [8.529, 3.558, 17.254], [7.429, 7.083, 17.003], [2.835, 0.135, 24.543], [2.446, 3.708, 19.3], [10.48, 1.89, 22.53], [2.508, 8.886, 22.728], [9.03, 0.031, 20.788], [9.231, 5.385, 24.117], [6.643, 3.636, 23.021], [5.228, 1.891, 22.537], [5.076, 5.39, 20.388], [6.284, 9.012, 18.878], [2.834, 7.135, 24.542], [10.221, 8.859, 20.378], [2.507, 5.386, 22.73], [1.05, 5.291, 18.888], [0.043, 1.292, 13.804], [0.48, 3.059, 15.713], [8.196, 2.185, 13.554], [4.797, 9.893, 12.861], [1.057, 7.18, 20.897], [3.04, 3.305, 14.884], [2.388, 7.096, 19.141], [5.286, 3.522, 13.49], [8.996, 5.621, 15.556], [5.1, 7.735, 15.958], [6.358, 1.311, 14.75], [3.583, 8.832, 18.667], [0.819, 7.793, 13.292], [9.146, 6.968, 20.04], [2.35, 0.148, 18.835], [3.072, 8.72, 14.567]]}, "structure_after_r2SCAN": {"cell_angstrom": [10.5, 10.5, 30.0], "elements": "O O Si Si O O O O O Si O O O Si Si Si O O Si O Si O O Si O Si O Si O O O O O O O Si Si O Si O Si Si Si O O O Si Si O Si O O O O Si O O Si O O O O O O Si O O O O O Si O Hf O O O O Hf Hf Hf O O O O O Hf O Hf O Hf O O O O Hf Hf O O Hf O O O Hf Hf Hf O O O O Hf O O Hf O O Hf Hf O O O O O O O O Hf O Hf O O O O Hf O O O Hf Hf O Hf O O Hf O O Ba O O O O Ba Lu O Ba Ba Ba O Ba O Lu O", "tags": "01011100010100111110101100111011011000000010000101000001101110110101001122121222111121212111222212121112122211222112112212211112111212212221121211111111111111111", "positions_angstrom": [[4.548, 9.423, 6.496], [9.944, 3.51, 9.469], [1.286, 8.733, 9.105], [0.76, 2.657, 9.898], [3.664, 0.819, 14.663], [3.367, 0.621, 10.517], [8.358, 1.677, 8.666], [8.595, 7.397, 7.96], [8.01, 4.345, 7.772], [4.525, 6.341, 10.524], [7.079, 8.586, 6.007], [0.89, 1.548, 11.127], [4.397, 6.359, 8.883], [4.321, 5.8, 7.387], [5.673, 8.566, 12.35], [3.345, 10.024, 13.762], [8.962, 8.797, 10.292], [8.979, 6.032, 12.952], [9.48, 5.314, 11.638], [0.946, 1.65, 8.648], [9.332, 7.408, 9.445], [2.76, 8.645, 8.418], [5.868, 1.189, 9.856], [8.25, 2.455, 11.998], [8.089, 6.135, 5.78], [7.242, 4.876, 6.427], [6.999, 9.442, 11.931], [4.359, 1.765, 9.963], [5.889, 7.721, 13.672], [6.336, 0.711, 5.524], [5.016, 7.796, 11.059], [3.075, 5.957, 11.171], [6.229, 2.314, 7.564], [5.568, 5.255, 11.123], [2.169, 4.056, 12.939], [0.662, 1.818, 7.038], [0.393, 9.435, 6.43], [3.767, 2.085, 8.498], [6.037, 2.273, 5.966], [2.039, 2.406, 6.462], [8.977, 3.139, 8.235], [6.831, 1.205, 8.564], [1.957, 0.303, 11.167], [0.237, 0.528, 6.132], [6.647, 10.227, 7.943], [4.456, 2.57, 5.825], [3.451, 2.866, 7.081], [8.549, 9.824, 11.553], [1.895, 8.942, 5.989], [1.991, 4.78, 11.528], [9.952, 2.892, 6.953], [6.951, 3.549, 5.455], [3.434, 4.455, 7.363], [9.718, 8.455, 5.837], [8.378, 7.651, 6.372], [4.369, 2.964, 11.033], [1.874, 3.757, 10.242], [3.227, 8.516, 6.844], [8.524, 0.989, 11.256], [0.593, 5.616, 11.56], [2.098, 10.441, 12.735], [3.613, 6.975, 6.516], [6.908, 3.094, 11.412], [9.374, 3.653, 11.814], [6.135, 9.835, 6.446], [8.895, 6.076, 10.283], [0.512, 7.299, 9.282], [9.549, 9.697, 12.79], [0.296, 9.447, 8.044], [5.799, 5.492, 6.82], [5.519, 3.802, 11.86], [1.35, 9.46, 10.527], [0.452, -0.276, 22.636], [4.287, 8.478, 22.157], [7.967, 8.676, 18.362], [-0.916, -0.272, 24.109], [2.96, 6.671, 20.231], [8.289, 1.474, 23.736], [0.452, 6.724, 22.635], [8.289, 8.472, 23.739], [7.959, 1.275, 18.607], [5.69, 4.925, 18.543], [2.79, 4.856, 18.298], [0.112, -0.032, 16.605], [4.332, 6.727, 24.115], [9.305, 8.95, 16.691], [7.144, -0.276, 24.165], [3.953, 8.471, 19.964], [1.564, 1.474, 22.353], [9.467, 4.984, 20.087], [2.899, 3.28, 20.346], [5.45, 6.744, 20.432], [-0.915, 6.727, 24.11], [7.144, 3.225, 24.163], [3.036, 8.473, 23.74], [5.701, 6.724, 22.641], [5.428, 3.163, 20.454], [9.537, 4.98, 22.152], [9.176, 1.694, 16.836], [6.812, 1.474, 22.353], [9.84, 7.545, 15.548], [8.192, 3.434, 19.864], [6.643, 3.074, 18.618], [0.452, 3.224, 22.636], [3.977, 1.49, 19.998], [7.143, 6.723, 24.166], [4.332, -0.274, 24.114], [6.813, 4.975, 22.352], [-0.03, 1.813, 18.475], [6.632, 6.869, 18.596], [6.815, 8.474, 22.353], [4.333, 3.226, 24.115], [3.036, 4.974, 23.741], [2.937, -0.251, 20.144], [2.618, 1.673, 18.359], [3.037, 1.473, 23.742], [6.668, -0.286, 18.979], [8.07, 0.037, 16.12], [9.538, 8.478, 22.153], [4.286, 4.979, 22.158], [0.135, -0.241, 20.346], [-0.916, 3.226, 24.108], [1.892, 3.225, 24.163], [5.423, 1.389, 18.482], [-0.0, 8.409, 18.369], [9.329, 1.435, 20.111], [0.207, 3.212, 20.548], [5.701, -0.277, 22.642], [5.417, -0.276, 20.521], [7.562, 3.076, 16.843], [6.906, 6.601, 16.727], [1.892, -0.276, 24.164], [1.52, 3.293, 18.882], [9.537, 1.479, 22.151], [1.565, 8.474, 22.349], [8.11, -0.361, 20.431], [8.288, 4.974, 23.738], [5.7, 3.225, 22.641], [4.286, 1.48, 22.157], [4.151, 4.98, 19.99], [5.415, 8.555, 18.458], [1.891, 6.724, 24.163], [9.334, 8.473, 20.025], [1.564, 4.974, 22.351], [0.13, 4.892, 18.49], [0.19, 1.431, 13.799], [-0.226, 2.883, 15.801], [8.236, 2.188, 13.578], [4.648, 9.811, 12.776], [0.171, 6.778, 20.512], [3.347, 3.287, 14.926], [1.489, 6.696, 18.72], [5.297, 3.712, 13.442], [8.501, 5.109, 15.242], [4.651, 7.294, 15.675], [6.383, 0.766, 14.333], [2.704, 8.43, 18.291], [0.55, 7.762, 13.3], [8.25, 6.568, 19.763], [1.463, -0.253, 18.461], [2.884, 8.685, 14.488]]}, "run_times": ["melt and quench of 2 cells with the learned potential PET-MAD, 64 runs (161 atoms): 1,954 to 5,116 s each on 4 vCPUs (AMD EPYC, Intel Xeon).", "r²SCAN relaxation, 128 runs (161 atoms): 110 to 1,022 s each on 16 vCPUs (AMD EPYC, Intel Xeon).", "HSE06 single point, 4 runs (161 atoms): 421 to 685 s each on 16 vCPUs (AMD EPYC, Intel Xeon)."]}